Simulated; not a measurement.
{"formula": "Na2MoO2F4·H2O", "space_group": "P2_12_12_1", "property": "one free layer's structure and bands, and the energy to peel it off the crystal", "method": {"name": "r²SCAN+rVV10, with HSE06 for the gap that is marked so", "program": "dft", "known_error": "In our tests its exfoliation energies lay within the wide scatter of measurements for three crystals and 35% under the one measurement for a fourth, the gaps of 11 monolayers were on average a fifth narrower than tunnelling spectra give on a substrate (which itself narrows them), and the ionisation energies of three dichalcogenides were within 0.15 eV of the usual values on a substrate, so that with the narrow gaps their affinities came out 0.4 to 0.6 eV too large, while wide-gap BN's ionisation energy was 1.5 eV too small. Those tests were all without HSE06."}, "notes": ["The layers touch through hydrogen atoms and may be held by hydrogen bonds, which hold none of the crystals in our tests.", "X lies along the layer's a, and Y along its b.", "The layer's values leave out spin–orbit coupling.", "The shortest contact between the crystal's layers is O–H.", "The layer was relaxed with about 14 Å of vacuum between its images, keeping its symmetry, and wasn't tested for distortions or unstable vibrations. Its cell is converged to about 0.3% by its stress, with any steps made between relaxations in fixed cells.", "The space group and the ground state are the bulk crystal's, as are the sizes of the errors in the later notes, though their warnings about the method hold for the layer too.", "The remaining notes are on the crystal's structure and ground state.", "In a wide-gap oxide of Ti, V, Nb, Ta, Mo or W, the gap in r²SCAN+rVV10 is typically 0 to 15% below the measured edge of absorption, by our tests."], "caution": "Some of these results are doubtful; see the notes after them.", "structure": {"free_layer": {"layer_group_in_its_standard_setting": "p2_111", "cell": {"a": 5.459, "b": 5.597, "gamma": 90.0}, "columns": ["element", "x", "y", "height_Å"], "atoms": [["Na", 0.2627, 0.0813, -2.147], ["Na", 0.2613, 0.5257, -0.015], ["Na", 0.7387, 0.0257, 0.015], ["Na", 0.7373, 0.5813, 2.147], ["Mo", 0.7694, 0.5829, -2.155], ["Mo", 0.2306, 0.0829, 2.155], ["O", 0.4446, 0.0698, -4.209], ["O", 0.6489, 0.568, -3.719], ["O", 0.0424, 0.4353, -2.281], ["O", 0.9576, 0.9353, 2.281], ["O", 0.3511, 0.068, 3.719], ["O", 0.5554, 0.5698, 4.209], ["H", 0.5421, 0.207, -4.448], ["H", 0.5415, 0.9308, -4.417], ["H", 0.4585, 0.4308, 4.417], ["H", 0.4579, 0.707, 4.448], ["F", 0.8978, 0.9019, -2.258], ["F", 0.5814, 0.3195, -1.408], ["F", 0.4779, 0.7722, -1.381], ["F", 0.8575, 0.6335, -0.103], ["F", 0.1425, 0.1336, 0.103], ["F", 0.5221, 0.2722, 1.381], ["F", 0.4186, 0.8195, 1.408], ["F", 0.1022, 0.4019, 2.258]], "relaxed_in": "r²SCAN+rVV10"}, "bulk_crystal": {"cell": {"a": 5.312, "b": 5.703, "c": 18.575}, "sites": [["Na", "4a", 0.2346, 0.1731, 0.2495], ["Na", "4a", 0.2393, 0.7375, 0.3625], ["Mo", "4a", 0.2324, 0.2635, 0.6326], ["O", "4a", 0.0473, 0.9095, 0.875], ["O", "4a", 0.1398, 0.7174, 0.0491], ["O", "4a", 0.0982, 0.6754, 0.4781], ["H", "4a", 0.0688, 0.2365, 0.0106], ["H", "4a", 0.0842, 0.5083, 0.4867], ["F", "4a", 0.031, 0.4208, 0.3246], ["F", "4a", 0.0813, 0.4745, 0.1744], ["F", "4a", 0.1038, 0.9497, 0.6267], ["F", "4a", 0.1396, 0.2113, 0.7434]], "relaxed_in": "r²SCAN+rVV10", "starting_structure": "a measured one from the Crystallography Open Database"}}, "values": {"exfoliation_energy_meV_per_Å2": 24.9, "exfoliation_energy_meV_per_atom": 31, "exfoliation_energy_without_relaxing_the_layer_meV_per_Å2": 29.9, "layer_band_gap_eV": 4.09, "layer_gap_is_direct": null, "layer_least_direct_gap_eV": 4.11, "layer_least_direct_gap_at": "X", "layer_band_gap_hse06_eV": 5.38, "layer_ionisation_energy_eV": 8.14, "layer_electron_affinity_eV": 4.05, "layer_magnetic_order": "none", "layer_thickness_between_outermost_nuclei_Å": 8.9, "layer_strain_when_freed_percent": {"least": -1.9, "greatest": 2.8}, "layer_spacing_in_the_crystal_Å": 9.29, "shortest_contact_between_layers_Å": 1.94}, "ground_state": {"method": "r²SCAN+rVV10", "program": "dft", "energy_above_hull_meV_per_atom": 2, "magnetic_order": "none"}, "notes_on_the_results": {"notes": ["The layer changes its shape when it's freed, with atoms moving by up to 0.8 Å.", "The layer's gap comes out indirect, with its valence top at S and its conduction bottom at X, but by under 0.1 eV, too little for the method to settle.", "In HSE06, by the DFT code, at the same positions and without spin–orbit coupling, the layer's gap is 5.38 eV, direct or nearly so. The crystal's gap in HSE06 is 5.35 eV."]}, "run_times": {"this_property": ["r²SCAN+rVV10 single point, 17 runs: from 8 s (24 atoms, 20 k-points, cell with vacuum) to 29 s (48 atoms, 40 k-points) on 16 vCPUs (AMD EPYC), summing to 5.8 min.", "r²SCAN+rVV10 relaxation in a fixed cell, 8 runs: from 15 s (24 atoms, 20 k-points, cell with vacuum, 7 steps) to 1.7 min (48 atoms, 40 k-points, 13 steps) on 16 vCPUs (AMD EPYC), summing to 5.8 min.", "r²SCAN+rVV10 single point with band energies, 2 runs (24 atoms, 20 k-points, cell with vacuum): 24 s (bands at 51 k-points) and 26 s (bands at 60 k-points) on 16 vCPUs (AMD EPYC).", "HSE06 single point with band energies (24 atoms, 12 k-points, bands at 4 k-points, cell with vacuum): 30 s on 32 vCPUs (AMD EPYC).", "HSE06 single point with band energies (48 atoms, 12 k-points, bands at 2 k-points): 52 s on 16 vCPUs (AMD EPYC).", "Together these used 3.8 vCPU-hours."]}}